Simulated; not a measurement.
{"formula": "AuZn2Ga", "space_group": "P2_1/m", "property": "optical response and colour of a metal", "method": {"name": "r²SCAN", "program": "dft", "known_error": "In our tests on 21 metals, its reflectance near 633 nm missed the measured one by 4 percentage points in the median, but by 19 to 28 in copper, TiN and AuAl₂, and in an earlier test by 38 in VN."}, "notes": ["The spectrum is that of independent particles, without local fields or spin–orbit coupling. The free electrons' damping isn't calculated, but taken as 0.1 eV. The transitions between bands are smeared by 0.1 eV, and their lifetimes, which would smooth peaks and dips, are left out.", "A reflectance is a flat surface's at normal incidence, and the colour is that of its mirror reflection in daylight. They and ε are means over polarisations. The film is free-standing and has that mean ε, and the sunlight is AM1.5G. The sphere is far smaller than the wavelength, and a value for a range is a mean over photon energy.", "r²SCAN puts the filled d bands of Au too high, so any transitions from them begin too low, in a true metal by some tenths of an eV.", "The lowest plasmon is taken as the first energy at which ε₁ rises through zero with an ε₂ under 2, or under 5 if that zero is sharp. The strongest peak of energy loss can lie far higher. Over 8 eV ε₁ often grazes zero, so the plasmon can be many eV wide, and another zero could have counted. Its energy hasn't been tested against measurement."], "structure": {"cell": {"a": 3.357, "b": 8.488, "c": 4.791, "beta": 103.18}, "sites": [["Au", "2e", 0.1683, 0.25, 0.4598], ["Zn", "4f", 0.3479, 0.5204, 0.7337], ["Ga", "2e", 0.7801, 0.25, 0.9129]], "relaxed_in": "r²SCAN", "starting_structure": "a calculated one from the Alexandria database"}, "values": {"unscreened_plasma_energy_of_free_electrons_eV": 7.14, "least_unscreened_plasma_energy_over_polarisations_eV": 6.55, "polarisation_of_plasmon_and_onset": "in the direction in which the crystal conducts best", "lowest_plasmon_eV": 12.92, "interband_onset_eV": null, "reflectance_percent": {"450 nm": 72, "550 nm": 70, "633 nm": 69, "650 nm": 69}, "permittivity_at_633_nm": {"ε1": -14, "ε2": 27}, "interband_ε2": {"0.5 eV": 59, "0.75 eV": 60, "1 eV": 47, "1.25 eV": 37, "1.5 eV": 35, "2 eV": 26, "3 eV": 13, "5 eV": 3.5}, "plasmonic_quality_−ε1/ε2_at_633_nm": 0.53, "colour_CIELAB": {"L*": 87, "a*": 0, "b*": -2, "C*": 2}, "sunlight_absorbed_by_an_opaque_piece_percent": 26, "daylight_through_a_10_nm_film_percent": 15, "width_of_hyperbolic_range_eV": 0.0, "absorption_of_a_small_sphere_in_water_um2_per_um3": {"400 to 700 nm": 9.9, "700 to 1350 nm": 3.1}, "mean_interband_ε2_from_800_to_2500_nm": 47}, "ground_state": {"method": "r²SCAN", "program": "dft", "energy_above_hull_meV_per_atom": 80, "magnetic_order": "none"}, "notes_on_the_results": {"notes": ["The free electrons' plasma energy is 7.14 eV (7.8 at 36° from c, 7.1 along b and 6.5 at 22° from a). The plasmon is given for light polarised in the direction in which the crystal conducts best. With the transitions between bands, the lowest plasmon lies at 12.92 eV, where that polarisation's ε₁ rises through zero and ε₂, with the free electrons' part, is 1.1.", "For light polarised in the direction in which the crystal conducts best, the ε₂ of the transitions between bands is already over 1 at 0.3 eV, the lowest energy that is looked at, so no onset is given. A clear window, in which it stays under 1 just above the plasmon, is looked for only where the plasmon lies under 5 eV.", "At 633 nm, by axis, ε is −23 + 30i at 49° from a, −10 + 26i along b and −8.6 + 25i at 35° from c. Depending on the polarisation, the reflectance runs from 64 to 76%, a contrast of 11 points by the unrounded values.", "The absorption of a small sphere of it in water has no strong, clear peak between 0.5 and 5 eV, but rises to 137 μm² per μm³ by 5 eV. The sphere's plasmon needs ε₁ near −3.5 and a small ε₂."]}, "run_times": {"this_property": ["r²SCAN single point with independent-particle optics (8 atoms, 462 k-points, 231-point k-mesh for the optics, 98 bands, k·p interpolation between the k-points): 2.3 min on 4 vCPUs (AMD EPYC)."]}}